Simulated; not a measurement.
{"formula": "Mg2InWO6", "space_group": "P1", "property": "Bader charges", "method": {"name": "r²SCAN+U (U = 3 eV on W), with Bader's analysis of the density", "program": "our DFT code", "known_error": "In our tests on over 100 crystals, our DFT code's and VASP's mean charges of an element differed by 0.01 e in the median, and by about 0.3 e at most, in perchlorates, where our DFT code's match a calculation with all the electrons."}, "notes": ["Sites are numbered by element in the order of the structure's list, and are given only where an element's atoms differ by 0.05 e or more.", "A Bader charge is not an oxidation state: in a salt it's usually smaller, and in an alloy it also counts how the atoms share the space.", "Our own script averages the atoms' charges, and gives any maximum of the density on a bond between two like atoms of a non-metal or metalloid to those atoms.", "The values leave out spin–orbit coupling.", "The remaining notes are on the crystal's structure and ground state.", "The gap in r²SCAN+U may be too narrow, but a U on Mo or W can also open a gap in a crystal that is really a metal.", "The magnetic orders were compared without spin–orbit coupling, which is strong on W, and can change which is lowest.", "r²SCAN+U can choose the wrong magnetic order, or give one to a crystal that really has none.", "A U can give moments to a compound with one d electron that really has none, as it does the metal SrVO₃, and VO₂, whose ions really pair."], "caution": "The crystal's structure or ground state is in some doubt; see the notes after the results.", "values": {"mean_charges_e": {"Mg": 1.76, "In": 1.97, "W": 2.87, "O": -1.39}, "charges_of_unlike_sites_e": {"O1": -1.33, "O2": -1.41, "O3": -1.41, "O4": -1.41, "O5": -1.4, "O6": -1.4}, "mean_basin_volumes_Å3": {"Mg": 4.7, "In": 11.8, "W": 9.9, "O": 13.4}}, "structure": {"cell": {"a": 5.197, "b": 5.23, "c": 5.577, "alpha": 62.21, "beta": 62.53, "gamma": 60.97}, "sites": [["Mg", "1a", 0, 0, 0], ["Mg", "1a", 0.5013, 0.4847, 0.5068], ["In", "1a", 0.2922, 0.2778, 0.1439], ["W", "1a", 0.7945, 0.7934, 0.6183], ["O", "1a", 0.0532, 0.706, 0.8118], ["O", "1a", 0.1832, 0.5998, 0.3284], ["O", "1a", 0.4066, 0.0739, 0.8097], ["O", "1a", 0.6056, 0.8716, 0.3378], ["O", "1a", 0.6928, 0.4071, 0.8166], ["O", "1a", 0.8797, 0.1851, 0.3257]], "relaxed_in": "r²SCAN+U (U = 3 eV on W)", "starting_structure": "a calculated one from the Alexandria database"}, "ground_state": {"method": "r²SCAN+U", "program": "our DFT code", "energy_above_hull_meV_per_atom": 60, "magnetic_order": "ferromagnetic"}, "notes_on_the_results": {"notes": ["The remaining notes are on the crystal's structure and ground state.", "The lowest calculated mixture of competing phases rests on the fitted energy of W, with which that metal's compounds are usually off by 0.1 eV for each of its atoms, and seldom by over 0.3. Alloys and other metal-rich compounds of W are left out in r²SCAN+U, and one of them might lower the mixture."]}, "run_times": {"this_property": ["Our DFT code, r²SCAN+U single point with Bader charges (10 atoms, 384 k-points, spin-polarised): 40 s on 16 vCPUs (AMD EPYC)."]}}